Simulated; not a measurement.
{"formula": "LiCaAlF6", "space_group": "P-31c", "property": "relaxed structure and ground state", "method": {"name": "LAK", "program": "VASP 6.6.1", "in_general": "The crystal is relaxed with density functional theory in VASP, a plane-wave PAW code, using LAK, a meta-GGA functional, with spin. DFT starts from a learned potential's guess (PET-MAD or PET-OMat) where that lies near the starting structure, and from the starting structure too where the guess goes far. A few collinear magnetic orders are tried wherever a moment survives, and the relaxation keeps the starting symmetry unless such an order lowers it. All this is at 0 K, for perfectly ordered crystals, without zero-point energy, spin–orbit coupling, a Hubbard U or long-range dispersion forces. VASP gives the energies, forces and stresses, and our own optimiser moves the atoms and the cell, with the stress corrected for the finite cutoff."}, "structure": {"cell": {"a": 4.984, "c": 9.641}, "sites": [["Li", "2c", "1/3", "2/3", 0.25], ["Ca", "2b", 0, 0, 0], ["Al", "2d", "2/3", "1/3", 0.25], ["F", "12i", 0.0269, 0.3755, 0.6432]], "relaxed_in": "LAK", "starting_structure": "a measured one from the Crystallography Open Database", "before_relaxation": {"space_group": "P-31c", "cell": {"a": 5.007, "c": 9.642}, "sites": [["Li", "2c", "1/3", "2/3", 0.25], ["Ca", "2b", 0, 0, 0], ["Al", "2d", "2/3", "1/3", 0.25], ["F", "12i", 0.0311, 0.3769, 0.6434]]}}, "values": {"volume_Å3_per_atom": 11.52, "density_g_per_cm3": 3.01, "formation_energy_eV_per_atom": -3.946, "band_gap_eV": 8.59, "least_direct_gap_eV": 8.63, "magnetic_order": "none"}, "measured": ["Measured at an unlisted temperature: a = 5.007 Å and c = 9.642 Å (Crystallography Reports 38, 446, 1993; COD 9012618). The relaxed volume is 0.9% smaller. In the measured cell, the relaxed fractional coordinates put every atom within 0.02 Å of its measured place."], "notes_on_the_results": {"notes": ["Relaxed LiCaAlF₆: space group P-31c, 18 atoms in the primitive cell, 11.52 Å³ per atom, 3.01 g/cm³", "Neighbours: Li has 6 F at 1.99 Å [LiF₆ octahedron, angles 77 to 96°]. Ca has 6 F at 2.27 Å [CaF₆ octahedron]. Al has 6 F at 1.81 Å [AlF₆ octahedron]. F has 1 Al at 1.81 Å, 1 Li at 1.99 Å and 1 Ca at 2.27 Å. The shortest Li–Al distance is 2.88 Å, Li–Ca 3.75 Å and Ca–Al 3.75 Å.", "Formation energy: −3.946 eV per atom, from bcc Li (space group Im-3m), fcc Ca (space group Fm-3m), fcc Al (space group Fm-3m) and F₂ molecules.", "Magnetism: no moments survive from a start with parallel spins.", "Band gap (LAK): 8.59 eV, indirect, from a point near k = (0.24, 0.19, 0.04) to Γ. The least direct gap is 8.63 eV, at Γ. Here k is in the reciprocal axes of the conventional cell."]}, "run_times": {"this_calculation": ["VASP, LAK single point, 2 runs (18 atoms): 5.4 min (32 k-points, spin-polarised, light settings) and 5.6 min (108 k-points) on 4 vCPUs (AMD EPYC).", "The learned potential PET-OMat, finite-difference Hessian to precondition DFT's relaxation (18 atoms): 10 s on 4 vCPUs (AMD EPYC).", "VASP, LAK relaxation (18 atoms, 32 k-points, 3 steps): 3.4 min on 16 vCPUs (AMD EPYC).", "VASP, LAK single point with band energies (18 atoms, 48 k-points, bands at 77 k-points): 5.8 min on 16 vCPUs (AMD EPYC).", "Together these used 3.2 vCPU-hours."]}}